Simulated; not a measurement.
{"formula": "SmCu4Ag", "space_group": "F-43m", "property": "optical response and colour of a metal", "method": {"name": "r²SCAN", "program": "our DFT code", "known_error": "In our tests on 21 metals, its reflectance near 633 nm missed the measured one by 4 percentage points in the median, but by 19 to 28 in copper, TiN and AuAl₂, and in an earlier test by 38 in VN."}, "notes": ["The spectrum is that of independent particles, without local fields or spin–orbit coupling. The free electrons' damping isn't calculated, but taken as 0.1 eV. The transitions between bands are smeared by 0.1 eV, and their lifetimes, which would smooth peaks and dips, are left out.", "A reflectance is a flat surface's at normal incidence, and the colour is that of its mirror reflection in daylight. They and ε are means over polarisations. The film is free-standing and has that mean ε, and the sunlight is AM1.5G. The sphere is far smaller than the wavelength, and a value for a range is a mean over photon energy.", "r²SCAN puts the filled d bands of Cu too high, so any transitions from them begin too low, in a true metal by some tenths of an eV. The 4f electrons of Sm are held in the core, so every transition from or to them is missing.", "The lowest plasmon is taken as the first energy at which ε₁ rises through zero with an ε₂ under 2, or under 5 if that zero is sharp. The strongest peak of energy loss can lie far higher. Over 8 eV ε₁ often grazes zero, so the plasmon can be many eV wide, and another zero could have counted. Its energy hasn't been tested against measurement.", "The remaining notes are on the crystal's structure and ground state.", "Sm is calculated as trivalent, with its 4f electrons held in the core, so their moment and levels are left out. Its PAW file is pslibrary's, regenerated with an added f projector that was set by agreement with VASP."], "structure": {"cell": {"a": 7.137}, "sites": [["Sm", "4a", 0, 0, 0], ["Cu", "16e", 0.6234, 0.6234, 0.6234], ["Ag", "4c", 0.25, 0.25, 0.25]], "relaxed_in": "r²SCAN", "starting_structure": "a calculated one from the Materials Project"}, "values": {"unscreened_plasma_energy_of_free_electrons_eV": 3.28, "lowest_plasmon_eV": 10.19, "interband_onset_eV": null, "reflectance_percent": {"450 nm": 50, "550 nm": 59, "633 nm": 59, "650 nm": 59}, "permittivity_at_633_nm": {"ε1": -4.2, "ε2": 21}, "interband_ε2": {"0.5 eV": 166, "0.75 eV": 53, "1 eV": 29, "1.25 eV": 10, "1.5 eV": 7.8, "2 eV": 20, "3 eV": 10, "5 eV": 6.8}, "plasmonic_quality_−ε1/ε2_at_633_nm": 0.2, "colour_CIELAB": {"L*": 81, "a*": -3, "b*": 6, "C*": 6}, "sunlight_absorbed_by_an_opaque_piece_percent": 38, "daylight_through_a_10_nm_film_percent": 24, "absorption_of_a_small_sphere_in_water_um2_per_um3": {"400 to 700 nm": 19, "700 to 1350 nm": 7.4}, "mean_interband_ε2_from_800_to_2500_nm": 40}, "ground_state": {"method": "r²SCAN", "program": "our DFT code", "energy_above_hull_meV_per_atom": 0, "magnetic_order_without_4f_moments": "none"}, "notes_on_the_results": {"notes": ["The mean ε₁ first rises through zero at 1.54 eV, but with an ε₂ of 8.4 that is too damped to count as a plasmon. The lowest zero that is sharp, or has little loss, is the plasmon at 10.19 eV.", "Up to 8 eV, the mean ε₂ of the transitions between bands has local peaks of 24 at 1.9 eV and 9.3 at 4.3 eV. It is already over 1 at 0.3 eV, the lowest energy that is looked at, so no onset is given. A clear window, in which it stays under 1 just above the plasmon, is looked for only where the plasmon lies under 5 eV.", "Between 0.5 and 5 eV, a small sphere of it in water absorbs with its most prominent peak at 1.49 eV, where its cross-section for each volume is 20 μm² per μm³ and ε is −3.5 + 8.1i. By 5 eV that cross-section has risen further, to 67. The sphere's plasmon needs ε₁ near −3.5 and a small ε₂."]}, "run_times": {"this_property": ["Our DFT code, r²SCAN single point with independent-particle optics (6 atoms, 9×9×9 k-mesh, 34 empty bands): 13 min on 4 vCPUs (AMD EPYC)."]}}